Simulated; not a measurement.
{"formula": "BaNbO2N", "space_group": "P4/mmm", "property": "spin–orbit splittings at the band edges", "method": {"name": "r²SCAN with spin–orbit coupling", "program": "dft", "known_error": "In our tests on 11 semiconductors with no atom heavier than tellurium, r²SCAN's split-off energies were typically 5% under the measured ones (in Carrier and Wei, arXiv:cond-mat/0403409), while its gaps are usually too narrow, and its spin splittings have had only one test against measurement (Sakano et al., arXiv:1205.3005)."}, "notes": ["The bands, and so the gap, were made self-consistent with spin–orbit coupling, with no atom moved.", "The crystal has an inversion, which with time reversal keeps every level twofold, so no band's spins are split."], "caution": "Some of these results are doubtful; see the notes after them.", "values": {"r²SCAN_gap_without_the_coupling_eV": 0.24, "r²SCAN_gap_with_the_coupling_eV": 0.22, "valence_top_at": "Γ", "conduction_bottom_at": "Γ", "valence_spin_splitting_meV": 0, "valence_spin_splitting_coefficient_α_eV_Å": 0, "conduction_spin_splitting_meV": 0, "conduction_spin_splitting_coefficient_α_eV_Å": 0}, "measured": ["Measured on BaNbO2N (Pm-3m): band gap 2.0 eV (powder, diffuse reflectance).", "Measured on BaNbO2N (alloy, Pm-3m): band gap 1.8 eV (optical absorption edge)."], "structure": {"cell": {"a": 4.117, "c": 4.098}, "sites": [["Ba", "1a", 0, 0, 0], ["Nb", "1d", 0.5, 0.5, 0.5], ["O", "2e", 0, 0.5, 0.5], ["N", "1c", 0.5, 0.5, 0]], "relaxed_in": "r²SCAN", "starting_structure": "a calculated one from the Materials Project"}, "ground_state": {"method": "r²SCAN", "program": "dft", "energy_above_hull_meV_per_atom": 88, "magnetic_order": "none"}, "notes_on_the_results": {"notes": ["Without the coupling, the conduction edge at Γ has three levels within 149 meV. With it, the second pair of levels there lies 127 meV higher than the first, and the third 214 meV higher. The closest fit to one threefold level has a split-off energy of 110 meV, with the reverse of the coupling's sign in p orbitals. That doesn't count as a value, since unrelated levels can fit an energy so far under their spread by chance.", "Without the coupling, the valence edge isn't a threefold level that lies clear of the other bands, so it gets no split-off energy.", "The remaining notes are on the crystal's structure and ground state.", "The crystal lies 88 meV per atom above another structure of this formula, one from our own calculations in space group Pmc2_1.", "In r²SCAN, a gap as narrow as this crystal's is often half the real one, or less."]}, "run_times": {"this_property": ["r²SCAN+SOC single point with band energies (5 atoms, 200 k-points, with a search for the band edges over many further k-points): 6 s on 16 vCPUs (AMD EPYC)."]}}